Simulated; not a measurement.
{"material": "amorphous Ge₄₄Si₁₃S₃₀Te₁₃", "family": "selector and phase-change alloys", "design": {"base": "Ge", "second": "Te", "second_percent": 13, "third": "Si", "third_percent": 13, "fourth": "S", "fourth_percent": 30}, "nominal_atomic_percent": {"Ge": 44.0, "S": 30.0, "Si": 13.0, "Te": 13.0}, "method": "One cell of this glass, which learned potentials quenched from the melt and DFT then relaxed. One cell's values scatter about the glass's. The melts were cooled under a load, which was chosen to bring six trial glasses near their measured densities. So fast a quench leaves more disorder than a real glass has, and the composition may really crystallise or unmix. VASP then calculated the cells in r²SCAN+rVV10 at one k-point, without spin. A learned potential proposes how the ions follow a strain or a field, and directions in which it slides are pinned. That can leave one cell's modulus a fifth too high. The moduli are Voigt's averages, an upper bound. Neighbours are counted within 0.4 Å of the sum of their covalent radii but not across four-membered rings, and their means are over the atoms. The mean bond length averages each kind of bond's median. The formation energy is from the elements' crystals and molecules, with no correction. The electrons' responses are plain r²SCAN's. The spectrum is of independent electrons on a finer mesh, with the empty bands raised by HSE06's shift. Tauc's line is fitted where α is 100,000 to 400,000 per cm. The index is at 1550 nm, from that spectrum alone. The index leaves out the defects' absorption, below the Tauc gap or under 0.25 eV in r²SCAN. A nearly gapless cell's index can be a fifth from the others'.", "check_against_measurements": {"summary": "Against measurements on chalcogenide films and glasses, this method's mean error, and its root-mean-square error in a change, were: density 3% low and 4% (32 cases, and 1 with no value); Young's modulus 14% low and 20% (32 cases); index 7% high and 11% (18 cases); dielectric constant κ 4% high and 24% (8 cases, and 2 with no value); Tauc gap 22% low and 29% (27 cases). Over amorphous materials of all sorts, they were 1% high and 2% for 50 bond lengths, and 1% high and 13% for 53 coordination numbers. Between like materials the Tauc gap did no better than predicting no change. There were too few cases to judge dielectric constant κ. No formation energy or thermal conductivity was compared.", "properties": {"density": {"bar": "met", "least_change_taken_as_resolved": "10%"}, "Young's modulus": {"bar": "missed, with an error in a change of 20%, against a bar of 13% and 44% for predicting no change", "least_change_taken_as_resolved": "22%"}, "refractive index": {"bar": "missed, with an error in a change of 11%, against a bar of 3.5% and 22% for predicting no change", "least_change_taken_as_resolved": "13%"}, "mean bond length": {"bar": "missed, with an error in a change of 2.7% among films, against a bar of 2% and 22% for predicting no change", "least_change_taken_as_resolved": "4%"}, "mean coordination number": {"bar": "missed, with an error in a change of 13% (15% among films), against a bar of 10% and 69% for predicting no change", "least_change_taken_as_resolved": "17%"}}, "failed": {"Tauc gap, between like materials": "an error in a change of 29%, against a bar of 9% and 24% for predicting no change"}}, "atoms_in_the_cell": {"Ge": 44, "S": 30, "Si": 13, "Te": 13}, "density_g_per_cm3": 4.049, "youngs_modulus_gpa": 40.428, "mean_coordination": 3.18, "mean_bond_length_angstrom": 2.422, "formation_energy_ev_per_atom": -0.157, "refractive_index": 3.878, "tauc_gap_ev": 0.701, "bulk_modulus_gpa": 28.353, "shear_modulus_gpa": 16.013, "hse06_gap_between_levels_at_gamma_ev": 0.741, "failures": ["It gave no response to a field. Its ε∞ was very uneven or far too large, as a level in the gap can make it, and is left out."], "structure_from_the_learned_potential": {"cubic_cell_side_angstrom": 13.684, "positions_angstrom": {"Ge": [[10.976, 12.904, 11.879], [8.888, 6.858, 6.036], [7.639, 3.226, 1.183], [10.501, 1.221, 4.68], [0.15, 10.02, 11.168], [4.046, 3.793, 6.759], [7.562, 11.888, 5.312], [10.332, 7.153, 10.06], [9.077, 5.915, 8.318], [12.792, 0.242, 5.336], [11.448, 10.539, 11.552], [3.484, 12.133, 11.264], [0.289, 11.828, 5.972], [10.003, 3.645, 8.105], [8.609, 0.37, 6.113], [10.266, 10.478, 7.585], [7.996, 2.58, 7.102], [13.095, 5.081, 5.746], [1.075, 9.587, 0.007], [10.51, 13.308, 2.694], [3.345, 10.73, 13.283], [8.473, 9.54, 6.081], [9.313, 0.283, 10.399], [1.247, 12.032, 10.216], [12.523, 9.994, 6.73], [11.507, 3.193, 6.207], [6.632, 1.078, 2.093], [0.516, 5.94, 11.155], [5.332, 11.982, 9.64], [0.549, 3.393, 10.583], [1.953, 11.892, 7.823], [3.061, 2.418, 10.456], [0.023, 0.689, 0.135], [3.987, 6.768, 9.911], [11.196, 3.606, 12.45], [10.875, 6.054, 12.264], [9.999, 2.697, 10.388], [0.07, 9.072, 8.784], [4.107, 1.776, 8.224], [6.341, 3.898, 5.709], [11.192, 0.326, 0.421], [9.8, 2.314, 0.364], [4.218, 12.942, 7.643], [9.997, 9.612, 9.855]], "S": [[2.765, 3.546, 4.911], [13.626, 0.577, 3.166], [9.455, 6.291, 0.332], [5.485, 6.16, 0.538], [4.138, 3.514, 1.769], [11.228, 6.762, 5.859], [2.229, 7.33, 11.345], [1.338, 11.12, 4.071], [3.155, 1.096, 0.056], [0.24, 11.754, 0.737], [6.302, 9.978, 9.204], [11.697, 11.516, 3.427], [4.821, 9.107, 12.703], [6.439, 2.076, 8.853], [9.74, 9.27, 4.173], [13.16, 4.823, 3.446], [12.859, 6.968, 12.737], [7.62, 11.423, 12.208], [4.195, 8.833, 2.522], [6.185, 0.878, 12.208], [8.214, 3.843, 11.321], [7.393, 8.89, 1.481], [1.559, 6.612, 1.375], [4.659, 11.752, 1.229], [6.792, 5.602, 8.592], [12.719, 8.32, 3.0], [5.918, 1.948, 4.35], [7.696, 7.956, 11.73], [3.116, 0.533, 3.217], [1.975, 7.158, 4.586]], "Si": [[4.034, 0.671, 11.851], [0.408, 6.68, 3.176], [8.731, 8.247, 13.612], [7.085, 13.083, 10.935], [4.38, 0.123, 1.529], [11.661, 8.61, 4.85], [13.648, 12.145, 2.813], [6.628, 3.991, 9.955], [4.783, 5.442, 2.444], [3.944, 2.423, 3.596], [3.109, 7.003, 2.797], [7.799, 9.871, 10.728], [5.429, 8.27, 0.858]], "Te": [[13.664, 3.43, 13.281], [12.752, 6.603, 8.926], [6.669, 5.908, 4.078], [7.924, 12.427, 2.632], [2.552, 9.318, 7.947], [9.782, 3.333, 2.856], [4.968, 11.906, 5.392], [13.307, 0.341, 11.018], [4.61, 4.367, 11.381], [10.671, 9.813, 0.238], [10.282, 13.192, 8.03], [13.655, 1.959, 7.087], [2.509, 5.457, 8.026]]}}, "structure_relaxed_by_dft": {"cubic_cell_side_angstrom": 13.635, "positions_angstrom": {"Ge": [[10.94, 12.845, 11.859], [8.749, 6.779, 6.152], [7.646, 3.379, 1.285], [10.423, 1.264, 4.682], [0.186, 9.926, 11.139], [4.111, 3.85, 6.721], [7.567, 11.742, 5.232], [10.253, 7.143, 10.082], [9.088, 5.855, 8.363], [12.688, 0.101, 5.356], [11.445, 10.482, 11.528], [3.454, 12.114, 11.18], [0.237, 11.63, 5.927], [10.093, 3.633, 8.111], [8.495, 0.361, 6.073], [10.205, 10.364, 7.537], [8.022, 2.616, 7.069], [13.035, 5.178, 5.759], [1.085, 9.549, 0.003], [10.419, 13.288, 2.716], [3.334, 10.756, 13.247], [8.395, 9.331, 6.131], [9.322, 0.222, 10.301], [1.202, 11.968, 10.147], [12.438, 9.744, 6.684], [11.671, 3.122, 6.239], [6.631, 1.149, 2.017], [0.518, 5.92, 11.14], [5.328, 11.983, 9.573], [0.538, 3.383, 10.496], [1.927, 11.79, 7.766], [3.032, 2.413, 10.371], [13.611, 0.704, 0.29], [4.062, 6.799, 10.011], [11.13, 3.603, 12.424], [10.829, 6.058, 12.255], [9.97, 2.649, 10.359], [0.05, 8.956, 8.752], [4.078, 1.801, 8.135], [6.422, 3.977, 5.667], [11.098, 0.346, 0.445], [9.726, 2.359, 0.41], [4.176, 12.87, 7.548], [9.96, 9.588, 9.827]], "S": [[2.746, 3.616, 4.937], [13.579, 0.557, 3.161], [9.424, 6.269, 0.402], [5.413, 6.201, 0.472], [4.067, 3.578, 1.763], [10.938, 6.402, 5.331], [2.195, 7.366, 11.325], [1.32, 11.02, 4.007], [3.117, 1.142, 0.042], [0.195, 11.695, 0.723], [6.315, 9.976, 9.136], [11.605, 11.474, 3.41], [4.841, 9.169, 12.624], [6.434, 2.092, 8.821], [9.669, 9.239, 4.175], [13.241, 4.725, 3.457], [12.84, 6.962, 12.721], [7.589, 11.4, 12.183], [4.144, 8.878, 2.46], [6.142, 0.886, 12.184], [8.186, 3.79, 11.323], [7.353, 8.882, 1.513], [1.562, 6.579, 1.324], [4.697, 11.797, 1.187], [6.783, 5.63, 8.683], [12.656, 8.241, 2.955], [5.901, 2.04, 4.35], [7.656, 7.926, 11.727], [3.119, 0.605, 3.218], [1.974, 7.192, 4.529]], "Si": [[3.995, 0.7, 11.794], [0.421, 6.622, 3.135], [8.689, 8.219, 13.603], [7.064, 13.06, 10.9], [4.361, 0.2, 1.518], [11.519, 8.374, 4.776], [13.568, 12.077, 2.794], [6.609, 3.961, 9.956], [4.785, 5.491, 2.41], [3.926, 2.508, 3.599], [3.098, 7.026, 2.744], [7.763, 9.847, 10.715], [5.405, 8.302, 0.827]], "Te": [[13.618, 3.399, 13.242], [12.616, 6.511, 8.886], [6.694, 5.975, 4.051], [7.884, 12.439, 2.493], [2.565, 9.203, 7.894], [9.874, 3.413, 2.907], [4.927, 11.82, 5.318], [13.291, 0.328, 11.027], [4.562, 4.302, 11.399], [10.632, 9.786, 0.271], [10.317, 13.114, 7.893], [0.049, 1.72, 7.173], [2.654, 5.597, 7.98]]}}, "run_times": ["melt and quench on a learned NEP in LAMMPS, and an anneal on PET-MAD-S 1.6, 6 runs (100 atoms): 1,125 to 1,348 s each on 4 vCPUs (AMD EPYC).", "r²SCAN+rVV10 relaxation in VASP, 6 runs (100 atoms): 473 to 1,067 s each on 16 vCPUs (AMD EPYC, Intel Xeon).", "r²SCAN response to a field in VASP, 4 runs (100 atoms): 1,361 to 1,620 s each on 16 vCPUs (AMD EPYC, Intel Xeon).", "r²SCAN+rVV10 force constants in VASP, 4 runs (100 atoms): 365 to 508 s each on 16 vCPUs (AMD EPYC, Intel Xeon).", "r²SCAN+rVV10 elastic constants in VASP, 6 runs (100 atoms): 709 to 1,316 s each on 16 vCPUs (AMD EPYC, Intel Xeon).", "HSE06 levels in VASP, 4 runs (100 atoms): 148 to 161 s each on 16 vCPUs (AMD EPYC, Intel Xeon).", "r²SCAN optical spectrum in VASP, 4 runs (100 atoms): 344 to 886 s each on 16 vCPUs (AMD EPYC, Intel Xeon)."]}